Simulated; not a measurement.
{"formula": "CuZn2F8", "space_group": "C2/m", "property": "electric field gradients and quadrupole couplings", "method": {"name": "r²SCAN", "program": "dft", "known_error": "In our tests on 74 crystals, none a known magnet or with a U, 83 quadrupole couplings lay typically 10% from the measured ones, but small ones can be far off, and in four salts with nearly degenerate d orbitals Fe's Mössbauer splittings were mostly 1.6 to 3 times too large."}, "notes": ["The gradients are for atoms at rest. Vzz is the tensor's principal value of largest size. A coupling is the size of eQVzz/h, for the isotope's tabulated quadrupole moment Q (Stone, IAEA, INDC(NDS)-0833, 2021). A site's number counts its element's sites in the structure's order.", "The gradients are those of the magnetic state, whose order, uneven filling of the orbitals or slight distortion can give a site a gradient or an asymmetry that the structure's symmetry forbids. Where it makes a site's atoms differ, the largest is given. An NQR line leaves out the hyperfine field of that order, which would split it.", "The remaining notes are on the crystal's structure and ground state.", "Without a U, r²SCAN can turn an insulating oxide or halide with moments into a metal.", "r²SCAN can give a metal moments that are too large, or that the real one lacks, and can choose the wrong order."], "caution": "Some of these results are doubtful; see the notes after them.", "values": {"sites": {"Cu": {"Vzz_1e21_V_per_m2": -0.53, "asymmetry": 0.99, "isotope": "63Cu", "quadrupole_coupling_size_MHz": 2.81, "highest_NQR_line_MHz": 1.61}, "Zn": {"Vzz_1e21_V_per_m2": -1.91, "asymmetry": 0.02, "isotope": "67Zn", "quadrupole_coupling_size_MHz": 5.63, "highest_NQR_line_MHz": 1.69}, "F1": {"Vzz_1e21_V_per_m2": 21.0, "asymmetry": 0.23}, "F2": {"Vzz_1e21_V_per_m2": -10.9, "asymmetry": 0.26}, "F3": {"Vzz_1e21_V_per_m2": 21.7, "asymmetry": 0.19}}}, "structure": {"cell": {"a": 8.801, "b": 6.475, "c": 4.318, "beta": 90.92}, "sites": [["Cu", "2a", 0, 0, 0], ["Zn", "4i", 0.3754, 0, 0.7455], ["F", "4i", 0.1607, 0, 0.7293], ["F", "4i", 0.4034, 0, 0.26], ["F", "8j", 0.1077, 0.203, 0.2173]], "relaxed_in": "r²SCAN", "starting_structure": "a calculated one from the Alexandria database"}, "ground_state": {"method": "r²SCAN", "program": "dft", "energy_above_hull_meV_per_atom": 71, "magnetic_order": "ferromagnetic", "kind_of_order_is_decided_in_this_method": false}, "notes_on_the_results": {"notes": ["By Löwdin's projections, Cu's d orbitals hold 8.75 electrons, and dxy + dx²−y² − (dxz + dyz)/2 − dz² is −0.03, with z along the axis of Vzz. These counts move charge from anions to cations, so they compare only between sites with like neighbours, and to about 0.03 electron. A positive imbalance makes Vzz more positive, but uneven p orbitals, which aren't counted, often outweigh it.", "At Zn, F1, F2 and F3, a coarser mesh of k-points may change the gradient by up to a quarter, or by 0.04 × 10²¹ V/m² where it is small.", "Where the asymmetry is near 1, Vzz's sign and axis say little.", "The remaining notes are on the crystal's structure and ground state.", "The magnetic order is undecided, since the lowest states are too close to rank with confidence.", "The ground state's Fermi level lies about 0.4 eV below a gap of about 0.7 eV, with 1 hole between them for every 11 atoms."]}, "run_times": {"this_property": ["r²SCAN single point with electric field gradients, 2 runs (11 atoms, spin-polarised): 43 s (720 k-points) and 79 s (1,536 k-points) on 16 vCPUs (AMD EPYC).", "r²SCAN single point (11 atoms, 720 k-points, spin-polarised): 55 s on 16 vCPUs (AMD EPYC).", "Together these used 47 vCPU-minutes."]}}